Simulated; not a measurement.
{"material": "amorphous SiO₂/largely crystalline HfO₂ with an oxide layer of 50% Al and 50% Ta", "family": "dipole layers between amorphous silica and largely crystalline hafnia", "design": {"dopant": "Ta", "codopant": "Al", "share": 50}, "added_cations_1e14_per_cm2": {"Al": 3.63, "Ta": 3.63}, "method": "Learned potentials made this structure. NEP89 quenched the two films, and PET-MAD relaxed them, and then, with every mass set to 25 u, melted the middle of the stack at 5000 K, held it at 3200 K for 4.5 ps, cooled it to 1400 K in 9 ps and then to 100 K, and relaxed it. r²SCAN at 500 eV (PAW, Γ point, dipole correction) then relaxed it for up to 12 steps, towards 0.12 eV/Å. Atoms tagged 0 stayed where the potentials put them, and those tagged 2 moved as one body. The undoped stacks' and crystalline oxides' values were calculated beforehand in the DFT code, with the same PAW files. A threshold shift is the vacuum step of a blank, which is the same stack with a layer of HfO₂, less this stack's.", "check_against_measurements": "This method missed its check: for six elements, differences between mean shifts were 0.32 V off, where 0.25 was allowed and predicting no change gives 0.44. That supports a large change's direction, and not its size. The other quantities are unchecked. Measured with Al alone, in other stacks: +40 mV for each 10¹⁴/cm² (Suarez-Segovia et al., IEEE Electron Device Letters), and +0.12 V for 0.56 nm of its oxide (Zheng et al., IEEE Transactions on Electron Devices, 2022).", "limits": "There is no silicon channel, gate metal or fixed charge, and the layer was put at the interface by hand. The potentials have no explicit long-range electrostatics. PET-MAD's energies favour large dipoles more than r²SCAN's do, so it probably exaggerates differences between layers. The slab's free faces can set its gap. The melt's height is fixed by an assumed volume for each oxide, which the added thickness mostly repeats.", "note": "This is one small glass. Its step scatters from glass to glass by 0.6 to 1.2 V, depending on the layer, so only the mean of many is a prediction. A state's shares are as the DFT code divides it among the atoms, and another division would give other shares.", "zero_of_the_shifts": "The blank only adds HfO₂ to HfO₂, which should shift nothing, yet its vacuum step lies 0.26 ± 0.05 V from that of the stack with no layer, for an unknown cause. So the zero of these shifts is unsure by about that much, and those from the blank were mostly more negative than the measured ones.", "threshold_shift_of_all_cells_V": {"mean": 0.101, "standard_error": 0.066, "cells": 125, "mean_from_the_stack_with_no_layer": 0.368}, "r2SCAN": {"vacuum_step_hafnia_less_silica_eV": -1.294, "slab_gap_eV": 3.944, "highest_filled_state_shares": {"O": 0.93, "Si": 0.07, "Hf": 0.0, "Al": 0.0, "Ta": 0.0}, "lowest_empty_state_shares": {"O": 0.36, "Si": 0.0, "Hf": 0.09, "Al": 0.0, "Ta": 0.55}, "threshold_shift_V": -0.383, "largest_force_left_eV_per_angstrom": 0.093, "dopants": {"Al": {"effective_coordination_number": 4.03, "oxygen_bond_angstrom": 1.777, "share_of_its_oxygens_on_Si": 0.69, "share_of_its_oxygens_on_Hf": 0.31}, "Ta": {"effective_coordination_number": 5.05, "oxygen_bond_angstrom": 1.943, "share_of_its_oxygens_on_Si": 0.11, "share_of_its_oxygens_on_Hf": 0.78}}, "Si_O_Si_bridges": 39, "oxygens_on_one_Si": 17, "O_O_bonds": 0}, "structure_from_the_learned_potentials": {"cell_angstrom": [10.5, 10.5, 29.0], "elements": "O O O O Si O O Si Si Si O O Si O O O O Si Si O O O O O Si Si O Si O O O O O Si Si Si O Si Si Si Si O O O O O O Si O O O O O O O O O O Si Si Si O O Si O O Si O O O Si O O O Hf O O Hf O O O Hf O O Hf O Hf Hf O O O O Hf Hf Hf O O O Hf Hf O O O O O O O Hf Hf Hf Hf O O Hf Hf O O O O Hf O O Hf Hf O Hf O Hf O O O Hf O O O O O O Hf O O O O O Al Ta O O Ta Ta O O O O O O O O Ta O O Al O O Al O O Al", "tags": "010010111110011101101110100110101000000001110010011010100001000001101110212112121222212221121112211222222211111112221111121121121212121222221211111111111111111111111111", "positions_angstrom": [[6.782, 2.084, 7.361], [6.252, 8.971, 14.378], [2.41, 1.189, 8.159], [6.141, 0.869, 5.122], [1.758, 5.858, 11.606], [6.708, 7.78, 6.39], [4.919, 7.178, 15.631], [5.235, 8.772, 13.187], [10.092, 5.144, 9.645], [3.524, 8.06, 15.342], [3.216, 4.463, 15.807], [4.824, 8.987, 5.243], [7.979, 6.825, 6.808], [4.112, 2.52, 12.093], [4.904, 5.993, 9.815], [0.657, 6.079, 10.437], [10.348, 5.186, 8.044], [2.403, 0.524, 9.61], [8.193, 7.344, 9.685], [9.706, 1.882, 7.764], [1.815, 1.862, 10.565], [10.035, 7.5, 14.867], [8.648, 5.854, 10.036], [5.014, 4.557, 7.559], [5.113, 10.118, 10.58], [10.426, 5.354, 6.428], [1.465, 5.712, 5.976], [9.058, 1.899, 13.643], [1.959, 9.49, 9.306], [2.702, 5.34, 8.254], [10.09, 3.662, 10.146], [10.083, 3.88, 5.872], [7.539, 2.306, 13.264], [9.359, 0.531, 8.598], [7.016, 2.098, 5.749], [4.957, 0.007, 5.85], [5.346, 5.989, 5.3], [6.513, 0.741, 8.219], [1.21, 9.049, 7.882], [5.143, 7.518, 5.91], [9.977, 2.309, 6.218], [4.757, 8.618, 10.028], [5.4, 10.053, 12.17], [2.218, 4.287, 11.532], [9.336, 6.486, 5.933], [7.905, 10.429, 8.237], [3.732, 0.438, 10.44], [2.366, 6.455, 7.127], [0.948, 1.643, 5.883], [7.604, 1.62, 18.539], [6.088, 0.664, 9.785], [7.331, 5.355, 6.997], [4.923, 2.13, 15.105], [8.602, 1.874, 5.409], [10.171, 2.154, 12.548], [1.222, 7.476, 7.672], [6.362, 3.542, 5.348], [3.753, 7.246, 6.773], [2.174, 0.802, 6.563], [4.499, 7.219, 10.845], [5.979, 4.816, 6.278], [10.334, 9.829, 8.157], [5.356, 10.391, 7.448], [4.13, 4.898, 8.875], [1.809, 9.721, 6.534], [2.96, 6.883, 11.22], [3.063, 3.034, 11.008], [3.577, 0.885, 5.742], [9.682, 0.852, 10.119], [3.865, 3.506, 9.672], [8.641, 7.018, 15.605], [8.545, 7.534, 8.128], [7.632, 5.616, 22.052], [0.156, 9.438, 17.759], [2.38, 6.735, 22.348], [5.893, 3.991, 19.706], [9.25, 3.565, 17.875], [9.382, 1.483, 22.35], [10.007, 9.849, 20.093], [7.63, 8.142, 21.86], [2.306, 7.096, 20.327], [4.13, 4.151, 23.448], [4.122, 2.895, 21.865], [5.88, 8.108, 23.811], [2.38, 1.486, 22.35], [8.182, 8.556, 16.041], [5.882, 6.734, 22.343], [4.129, 9.4, 23.446], [2.383, 5.301, 23.878], [9.607, 2.663, 14.984], [0.509, 1.514, 18.18], [0.627, 8.141, 21.862], [9.782, 5.566, 18.536], [1.926, 10.417, 17.198], [4.274, 2.744, 19.759], [5.883, 5.299, 23.872], [0.628, 2.892, 21.867], [9.082, 0.583, 16.674], [3.953, 8.087, 19.703], [5.881, 1.484, 22.348], [9.381, 2.856, 23.82], [2.378, 8.108, 23.818], [5.88, 0.048, 23.875], [2.381, 0.05, 23.876], [4.13, 0.369, 22.056], [7.63, 2.892, 21.864], [7.672, 5.467, 19.012], [5.614, 2.77, 13.371], [7.887, 3.414, 19.702], [0.59, 2.902, 19.772], [2.37, 5.6, 17.338], [1.148, 4.269, 18.381], [9.39, 1.797, 20.184], [0.63, 9.397, 23.447], [7.631, 9.396, 23.445], [9.381, 0.046, 23.876], [4.634, 1.647, 17.996], [6.518, 7.407, 17.71], [3.782, 4.114, 18.254], [7.405, 7.782, 19.507], [9.392, 7.176, 19.92], [7.631, 0.367, 22.058], [0.149, 3.085, 16.533], [5.666, 5.525, 18.312], [9.38, 8.105, 23.814], [0.739, 8.313, 19.598], [2.394, 2.044, 20.189], [7.632, 4.15, 23.445], [5.707, 1.438, 20.27], [9.379, 5.299, 23.874], [5.71, 6.848, 20.202], [0.631, 4.148, 23.451], [2.484, 9.416, 19.049], [5.879, 2.859, 23.816], [5.536, 9.37, 19.593], [0.631, 0.365, 22.057], [0.632, 5.614, 22.058], [2.379, 2.859, 23.822], [9.382, 6.733, 22.345], [4.122, 8.144, 21.862], [9.641, 4.35, 20.254], [4.13, 5.618, 22.057], [3.702, 8.665, 13.849], [8.985, 6.2, 16.898], [6.322, 8.482, 16.094], [9.65, 9.82, 15.485], [3.329, 9.238, 16.436], [5.496, 4.62, 13.744], [3.972, 2.933, 16.479], [6.126, 0.34, 18.519], [7.839, 9.633, 18.754], [5.308, 7.411, 12.245], [0.895, 6.819, 18.163], [2.304, 1.974, 16.509], [1.206, 6.09, 13.075], [2.29, 7.006, 15.594], [3.892, 6.702, 18.195], [0.978, 10.177, 15.431], [9.36, 0.377, 18.696], [9.065, 0.254, 14.008], [7.551, 8.373, 10.592], [0.888, 6.31, 14.724], [5.774, 4.603, 16.56], [5.94, 10.024, 16.895], [5.853, 5.637, 15.091], [0.701, 4.945, 15.906], [7.411, 6.378, 14.841], [10.454, 2.182, 10.881]]}, "structure_after_r2SCAN": {"cell_angstrom": [10.5, 10.5, 29.0], "elements": "O O O O Si O O Si Si Si O O Si O O O O Si Si O O O O O Si Si O Si O O O O O Si Si Si O Si Si Si Si O O O O O O Si O O O O O O O O O O Si Si Si O O Si O O Si O O O Si O O O Hf O O Hf O O O Hf O O Hf O Hf Hf O O O O Hf Hf Hf O O O Hf Hf O O O O O O O Hf Hf Hf Hf O O Hf Hf O O O O Hf O O Hf Hf O Hf O Hf O O O Hf O O O O O O Hf O O O O O Al Ta O O Ta Ta O O O O O O O O Ta O O Al O O Al O O Al", "tags": "010010111110011101101110100110101000000001110010011010100001000001101110212112121222212221121112211222222211111112221111121121121212121222221211111111111111111111111111", "positions_angstrom": [[6.782, 2.084, 7.361], [6.297, 8.916, 14.367], [2.41, 1.189, 8.159], [6.141, 0.869, 5.122], [1.783, 5.84, 11.609], [6.708, 7.78, 6.39], [4.964, 7.114, 15.614], [5.272, 8.733, 13.181], [10.114, 5.142, 9.647], [3.568, 8.001, 15.338], [3.236, 4.416, 15.8], [4.824, 8.987, 5.243], [7.979, 6.825, 6.808], [4.142, 2.495, 12.079], [4.917, 5.987, 9.804], [0.701, 6.063, 10.424], [10.348, 5.186, 8.044], [2.415, 0.518, 9.61], [8.21, 7.352, 9.69], [9.706, 1.882, 7.764], [1.829, 1.854, 10.567], [10.074, 7.443, 14.872], [8.686, 5.874, 10.052], [5.014, 4.557, 7.559], [5.127, 10.106, 10.583], [10.426, 5.354, 6.428], [1.465, 5.712, 5.976], [9.098, 1.822, 13.651], [1.961, 9.488, 9.303], [2.702, 5.34, 8.254], [10.105, 3.662, 10.156], [10.083, 3.88, 5.872], [7.572, 2.221, 13.294], [9.359, 0.531, 8.598], [7.016, 2.098, 5.749], [4.957, 0.007, 5.85], [5.346, 5.989, 5.3], [6.513, 0.741, 8.219], [1.21, 9.049, 7.882], [5.143, 7.518, 5.91], [9.977, 2.309, 6.218], [4.77, 8.606, 10.03], [5.408, 10.031, 12.176], [2.239, 4.268, 11.558], [9.336, 6.486, 5.933], [7.905, 10.429, 8.237], [3.744, 0.422, 10.436], [2.366, 6.455, 7.127], [0.948, 1.643, 5.883], [7.633, 1.558, 18.52], [6.092, 0.66, 9.788], [7.331, 5.355, 6.997], [4.943, 2.084, 15.08], [8.602, 1.874, 5.409], [10.191, 2.131, 12.548], [1.222, 7.476, 7.672], [6.362, 3.542, 5.348], [3.753, 7.246, 6.773], [2.174, 0.802, 6.563], [4.523, 7.204, 10.843], [5.979, 4.816, 6.278], [10.334, 9.829, 8.157], [5.356, 10.391, 7.448], [4.13, 4.898, 8.875], [1.809, 9.721, 6.534], [2.992, 6.861, 11.241], [3.08, 3.02, 11.011], [3.577, 0.885, 5.742], [9.683, 0.856, 10.117], [3.862, 3.506, 9.67], [8.672, 6.949, 15.591], [8.545, 7.534, 8.128], [7.653, 5.566, 22.038], [0.205, 9.379, 17.763], [2.401, 6.685, 22.335], [5.923, 3.924, 19.681], [9.295, 3.497, 17.873], [9.403, 1.434, 22.336], [10.036, 9.794, 20.081], [7.651, 8.092, 21.846], [2.334, 7.035, 20.311], [4.151, 4.101, 23.435], [4.143, 2.845, 21.852], [5.902, 8.058, 23.798], [2.401, 1.436, 22.336], [8.208, 8.477, 16.03], [5.903, 6.684, 22.33], [4.151, 9.35, 23.433], [2.404, 5.251, 23.865], [9.649, 2.554, 15.006], [0.536, 1.457, 18.154], [0.648, 8.092, 21.849], [9.806, 5.511, 18.527], [1.964, 10.366, 17.181], [4.301, 2.687, 19.743], [5.905, 5.25, 23.858], [0.65, 2.842, 21.854], [9.104, 0.465, 16.663], [3.974, 8.031, 19.688], [5.903, 1.434, 22.335], [9.402, 2.806, 23.806], [2.399, 8.058, 23.804], [5.902, -0.002, 23.861], [2.403, 0.0, 23.862], [4.151, 0.319, 22.043], [7.651, 2.842, 21.851], [7.7, 5.412, 18.999], [5.652, 2.712, 13.356], [7.918, 3.356, 19.679], [0.615, 2.842, 19.758], [2.4, 5.55, 17.345], [1.178, 4.217, 18.377], [9.416, 1.735, 20.167], [0.652, 9.347, 23.433], [7.652, 9.346, 23.432], [9.403, -0.003, 23.863], [4.659, 1.596, 17.982], [6.549, 7.352, 17.697], [3.801, 4.072, 18.253], [7.424, 7.723, 19.495], [9.421, 7.126, 19.906], [7.652, 0.317, 22.044], [0.202, 3.027, 16.529], [5.692, 5.468, 18.302], [9.401, 8.055, 23.801], [0.767, 8.257, 19.581], [2.418, 1.994, 20.173], [7.654, 4.1, 23.431], [5.728, 1.38, 20.258], [9.401, 5.249, 23.86], [5.729, 6.785, 20.184], [0.652, 4.098, 23.438], [2.516, 9.359, 19.038], [5.901, 2.809, 23.803], [5.56, 9.31, 19.582], [0.652, 0.315, 22.043], [0.654, 5.564, 22.044], [2.401, 2.809, 23.808], [9.404, 6.683, 22.331], [4.143, 8.094, 21.849], [9.665, 4.29, 20.242], [4.151, 5.568, 22.044], [3.743, 8.612, 13.847], [9.016, 6.124, 16.88], [6.357, 8.438, 16.089], [9.696, 9.725, 15.458], [3.376, 9.175, 16.434], [5.542, 4.554, 13.733], [4.013, 2.895, 16.465], [6.153, 0.28, 18.512], [7.856, 9.577, 18.763], [5.355, 7.382, 12.23], [0.92, 6.764, 18.15], [2.337, 1.937, 16.494], [1.214, 6.081, 13.069], [2.333, 6.952, 15.587], [3.926, 6.659, 18.174], [1.021, 10.113, 15.44], [9.391, 0.311, 18.676], [9.139, 0.175, 13.981], [7.58, 8.393, 10.591], [0.931, 6.259, 14.728], [5.796, 4.54, 16.548], [5.978, 9.981, 16.881], [5.896, 5.574, 15.078], [0.735, 4.888, 15.891], [7.46, 6.294, 14.811], [10.471, 2.176, 10.879]]}, "run_times": ["melt and quench of 2 cells with the learned potential PET-MAD, 64 runs (168 atoms): 2,241 to 5,120 s each on 4 vCPUs (AMD EPYC, Intel Xeon).", "r²SCAN relaxation, 128 runs (168 atoms): 85 to 1,260 s each on 16 vCPUs (AMD EPYC, Intel Xeon).", "HSE06 single point, 3 runs (168 atoms): 426 to 1,190 s each on 16 vCPUs (AMD EPYC, Intel Xeon)."]}